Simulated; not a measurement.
{"formula": "CsRb2Cd2Cl7", "space_group": "I4/mmm", "property": "Bader charges", "method": {"name": "r²SCAN+rVV10, with Bader's analysis of the density", "program": "our DFT code", "known_error": "In our tests on over 100 crystals, our DFT code's and VASP's mean charges of an element differed by 0.01 e in the median, and by about 0.3 e at most, in perchlorates, where our DFT code's match a calculation with all the electrons."}, "notes": ["A Bader charge is not an oxidation state: in a salt it's usually smaller, and in an alloy it also counts how the atoms share the space.", "Our own script averages the atoms' charges, and gives any maximum of the density on a bond between two like atoms of a non-metal or metalloid to those atoms.", "The remaining notes are on the crystal's structure and ground state.", "The gap of a halide in r²SCAN+rVV10 is typically 25 to 35% too narrow, by our tests."], "values": {"mean_charges_e": {"Cs": 0.88, "Rb": 0.88, "Cd": 1.23, "Cl": -0.73}, "mean_basin_volumes_Å3": {"Cs": 36.0, "Rb": 29.2, "Cd": 15.3, "Cl": 31.9}}, "structure": {"cell": {"a": 5.201, "c": 26.413}, "sites": [["Cs", "2a", 0, 0, 0], ["Rb", "4e", 0, 0, 0.1809], ["Cd", "4e", 0, 0, 0.3996], ["Cl", "2b", 0, 0, 0.5], ["Cl", "4e", 0, 0, 0.3026], ["Cl", "8g", 0, 0.5, 0.0972]], "relaxed_in": "r²SCAN+rVV10", "starting_structure": "a calculated one from the Alexandria database"}, "ground_state": {"method": "r²SCAN+rVV10", "program": "our DFT code", "energy_above_hull_meV_per_atom": 7, "magnetic_order": "none"}, "notes_on_the_results": {"notes": ["The basins leave out 2% of the cell, where the density is under 0.001 electrons per bohr³."]}, "run_times": {"this_property": ["Our DFT code, r²SCAN+rVV10 single point with Bader charges (12 atoms, 100 k-points): 22 s on 4 vCPUs (Intel Xeon)."]}}